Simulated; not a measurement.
{"material": "amorphous SiO₂/largely crystalline HfO₂ with an oxide layer of 75% Al and 25% Gd", "family": "dipole layers between amorphous silica and largely crystalline hafnia", "design": {"dopant": "Al", "codopant": "Gd", "share": 25}, "added_cations_1e14_per_cm2": {"Al": 5.44, "Gd": 1.81}, "method": "Learned potentials made this structure. NEP89 quenched the two films, and PET-MAD relaxed them, and then, with every mass set to 25 u, melted the middle of the stack at 5000 K, held it at 3200 K for 4.5 ps, cooled it to 1400 K in 9 ps and then to 100 K, and relaxed it. r²SCAN in VASP at 420 eV (PAW, Γ point, dipole correction) then relaxed it for up to 12 steps, towards 0.12 eV/Å. Atoms tagged 0 stayed where the potentials put them, and those tagged 2 moved as one body. A threshold shift is the vacuum step of a blank, which is the same stack with a layer of HfO₂, less this stack's. The learned potential is poor for open 4f shells, so it melted Y in place of Gd, and only the DFT relaxation tells the two apart. There Gd is trivalent, with its 4f electrons held in the core, so their levels are left out of the gap. Our DFT code has no PAW file of Eu, Gd or Yb with 4f in the core, so VASP calculated these cells. The undoped ones are our DFT code's.", "check_against_measurements": "This method missed its check: for six elements, differences between mean shifts were 0.32 V off, where 0.25 was allowed and predicting no change gives 0.44. That supports a large change's direction, and not its size. The other quantities are unchecked. Measured with Al alone, in other stacks: +40 mV for each 10¹⁴/cm² (Suarez-Segovia et al., IEEE Electron Device Letters), and +0.12 V for 0.56 nm of its oxide (Zheng et al., IEEE Transactions on Electron Devices, 2022). Measured with Gd alone, in other stacks: about −0.35 V from a cap of unknown dose, though +0.11 V without the gate's silicon overlayer (Caraveo-Frescas et al., Applied Physics Letters, 2012).", "limits": "There is no silicon channel, gate metal or fixed charge, and the layer was put at the interface by hand. The potentials have no explicit long-range electrostatics. PET-MAD's energies favour large dipoles more than r²SCAN's do, so it probably exaggerates differences between layers. The slab's free faces can set its gap. The melt's height is fixed by an assumed volume for each oxide, which the added thickness mostly repeats.", "note": "This is one small glass. Its step scatters from glass to glass by 0.6 to 1.2 V, depending on the layer, so only the mean of many is a prediction. A state's shares are of its weight inside VASP's PAW spheres, and another division would give other shares.", "zero_of_the_shifts": "The blank only adds HfO₂ to HfO₂, which should shift nothing, yet its vacuum step lies 0.26 ± 0.05 V from that of the stack with no layer, for an unknown cause. So the zero of these shifts is unsure by about that much, and those from the blank were mostly more negative than the measured ones. This layer's mean shift is negative from the blank and positive from the stack with no layer, so the calculation doesn't show which way it moves a threshold.", "threshold_shift_of_all_cells_V": {"mean": -0.094, "standard_error": 0.076, "cells": 127, "mean_from_the_stack_with_no_layer": 0.171}, "r2SCAN": {"vacuum_step_hafnia_less_silica_eV": -2.162, "slab_gap_eV": 3.785, "highest_filled_state_shares": {"O": 0.99, "Si": 0.01, "Hf": 0.0, "Al": 0.0, "Gd": 0.0}, "lowest_empty_state_shares": {"O": 0.15, "Si": 0.0, "Hf": 0.85, "Al": 0.0, "Gd": 0.0}, "threshold_shift_V": 0.895, "largest_force_left_eV_per_angstrom": 0.113, "dopants": {"Al": {"effective_coordination_number": 4.03, "oxygen_bond_angstrom": 1.765, "share_of_its_oxygens_on_Si": 0.65, "share_of_its_oxygens_on_Hf": 0.25}, "Gd": {"effective_coordination_number": 5.83, "oxygen_bond_angstrom": 2.373, "share_of_its_oxygens_on_Si": 0.69, "share_of_its_oxygens_on_Hf": 0.31}}, "Si_O_Si_bridges": 38, "oxygens_on_one_Si": 20, "O_O_bonds": 0}, "structure_from_the_learned_potentials": {"cell_angstrom": [10.5, 10.5, 29.0], "elements": "O O Si O O O O O O Si Si O Si Si Si O O O Si O O O Si O O O Si Si O O Si O O O Si O Si O O Si O O O O O Si O Si O Si Si O O Si Si Si O O O O O Si O O O O Si Si O O O O Hf O O Hf Hf O O Hf O O O Hf O O O O O O O O O Hf O O O Hf Hf O O Hf O Hf O O Hf O Hf O Hf O O O Hf O Hf Hf O O O O O Hf Hf O Hf Hf Hf Hf O O O O O O Hf O O O O Hf O O Al O O Al O O Gd Al Al O Gd O O Al O O O Al O O", "tags": "01111011100000101111101111100001011011100010001001100011011011101101010121122121111122211211222211222111122221212111122222112112111111221122222211111111111111111111", "positions_angstrom": [[4.499, 5.243, 8.249], [2.093, 2.437, 9.671], [4.959, 3.567, 11.923], [4.324, 4.178, 13.241], [3.007, 8.542, 12.148], [5.368, 9.921, 8.079], [9.742, 4.547, 12.782], [7.492, 0.153, 12.073], [1.106, 8.0, 10.277], [0.792, 3.009, 8.9], [7.914, 2.068, 6.625], [8.447, 5.785, 8.759], [2.76, 0.124, 5.885], [0.438, 2.083, 6.115], [7.753, 6.721, 9.904], [2.792, 8.955, 5.472], [1.444, 2.942, 12.167], [4.493, 9.068, 14.875], [2.291, 7.306, 11.21], [7.739, 6.16, 11.449], [9.957, 7.625, 12.162], [0.823, 3.657, 5.73], [5.552, 7.854, 14.707], [6.124, 1.12, 10.057], [4.525, 6.539, 14.862], [9.263, 1.96, 12.357], [0.364, 2.77, 16.04], [3.788, 9.513, 8.272], [1.086, 4.467, 8.181], [6.609, 2.054, 5.62], [2.963, 7.455, 6.302], [6.139, 6.864, 9.59], [4.731, 3.863, 5.995], [4.898, 10.496, 12.082], [4.824, 5.864, 9.737], [4.02, 1.155, 5.466], [2.412, 2.126, 11.216], [8.76, 8.002, 9.879], [6.228, 7.597, 13.211], [8.201, 5.135, 7.302], [9.337, 1.757, 5.872], [6.716, 5.608, 6.733], [9.879, 10.058, 10.924], [8.079, 3.522, 7.329], [2.84, 0.066, 7.504], [6.01, 0.874, 8.495], [5.289, 4.676, 10.775], [5.057, 2.26, 6.153], [9.622, 5.495, 6.531], [9.12, 0.312, 12.157], [6.159, 0.938, 11.649], [3.342, 8.028, 7.779], [1.396, 0.926, 5.425], [5.08, 5.308, 6.72], [3.503, 9.945, 11.434], [7.362, 6.438, 12.989], [7.493, 1.018, 7.816], [1.716, 6.375, 12.392], [3.976, 2.481, 11.295], [1.676, 6.366, 6.319], [3.497, 6.606, 10.348], [7.181, 1.127, 16.488], [10.118, 3.206, 9.976], [4.261, 6.503, 5.922], [3.618, 9.588, 9.874], [5.622, 3.905, 15.87], [0.707, 5.04, 6.669], [10.071, 8.42, 10.801], [0.707, 1.94, 7.697], [1.735, 3.597, 16.035], [5.08, 1.998, 7.766], [8.162, 1.264, 15.209], [9.09, 4.702, 22.036], [5.627, 10.334, 19.967], [7.59, 0.043, 17.668], [3.839, 2.115, 23.142], [7.339, 2.116, 23.144], [3.85, 4.718, 17.922], [5.588, 6.064, 23.517], [1.876, 8.89, 17.983], [2.044, 10.169, 19.862], [5.41, 7.2, 18.926], [7.99, 7.968, 19.141], [9.114, 9.057, 18.031], [0.335, 8.838, 21.76], [9.092, 3.26, 23.566], [3.838, 8.838, 21.757], [0.648, 6.372, 14.698], [5.689, 0.903, 16.019], [3.843, 6.116, 21.558], [5.493, 2.182, 19.131], [0.144, 8.011, 18.806], [7.333, 8.837, 21.759], [9.083, 9.95, 22.043], [7.337, 6.118, 21.558], [9.084, 0.816, 23.516], [2.079, 4.849, 19.875], [0.58, 6.248, 19.528], [5.586, 9.954, 22.046], [7.343, 3.588, 21.75], [2.088, 3.257, 23.56], [0.31, 1.096, 19.434], [3.808, 9.809, 17.95], [5.681, 3.764, 17.819], [9.183, 5.173, 19.794], [0.339, 6.118, 21.557], [5.591, 4.704, 22.035], [5.587, 0.819, 23.523], [0.336, 7.361, 23.146], [9.067, 10.313, 19.858], [3.837, 7.362, 23.146], [0.248, 2.487, 17.726], [9.083, 8.506, 23.571], [5.583, 4.817, 19.934], [9.067, 3.852, 18.138], [2.403, 7.396, 19.395], [7.109, 6.324, 19.455], [0.337, 2.115, 23.14], [2.086, 6.062, 23.513], [3.841, 3.586, 21.748], [2.087, 0.815, 23.513], [0.335, 0.867, 21.557], [9.19, 9.251, 15.929], [7.234, 1.051, 19.478], [7.333, 7.362, 23.147], [0.431, 5.057, 17.836], [2.223, 3.51, 18.032], [2.086, 9.949, 22.041], [3.827, 0.165, 16.19], [3.918, 6.113, 19.458], [1.835, 7.206, 16.776], [7.33, 4.95, 17.949], [2.101, 2.181, 19.574], [9.499, 3.7, 15.885], [3.845, 0.867, 21.559], [2.087, 8.505, 23.569], [3.833, 0.843, 19.385], [3.412, 1.833, 17.432], [7.334, 0.868, 21.56], [0.339, 3.587, 21.746], [5.584, 8.509, 23.575], [2.091, 4.701, 22.035], [9.087, 6.064, 23.515], [5.59, 3.262, 23.561], [8.473, 7.668, 15.469], [8.985, 2.377, 19.525], [6.762, 7.864, 15.748], [0.391, 6.227, 16.411], [6.792, 5.036, 13.662], [7.412, 2.467, 17.451], [8.247, 3.315, 13.956], [5.178, 4.898, 14.538], [10.317, 3.26, 11.7], [0.335, 10.318, 17.887], [2.477, 7.704, 14.642], [2.156, 9.598, 15.906], [2.346, 0.544, 11.622], [9.626, 0.19, 15.035], [0.343, 1.409, 15.245], [6.244, 2.496, 12.303], [8.623, 6.736, 13.984], [10.468, 6.209, 13.068], [9.679, 10.095, 13.456], [9.303, 6.897, 16.792]]}, "structure_after_r2SCAN": {"cell_angstrom": [10.5, 10.5, 29.0], "elements": "O O Si O O O O O O Si Si O Si Si Si O O O Si O O O Si O O O Si Si O O Si O O O Si O Si O O Si O O O O O Si O Si O Si Si O O Si Si Si O O O O O Si O O O O Si Si O O O O Hf O O Hf Hf O O Hf O O O Hf O O O O O O O O O Hf O O O Hf Hf O O Hf O Hf O O Hf O Hf O Hf O O O Hf O Hf Hf O O O O O Hf Hf O Hf Hf Hf Hf O O O O O O Hf O O O O Hf O O Al O O Al O O Gd Al Al O Gd O O Al O O O Al O O", "tags": "01111011100000101111101111100001011011100010001001100011011011101101010121122121111122211211222211222111122221212111122222112112111111221122222211111111111111111111", "positions_angstrom": [[4.499, 5.243, 8.249], [2.087, 2.43, 9.678], [4.954, 3.534, 11.931], [4.338, 4.122, 13.275], [3.007, 8.519, 12.129], [5.368, 9.921, 8.079], [9.727, 4.509, 12.761], [7.495, 0.114, 12.056], [1.106, 7.98, 10.248], [0.792, 3.009, 8.9], [7.914, 2.068, 6.625], [8.447, 5.785, 8.759], [2.76, 0.124, 5.885], [0.438, 2.083, 6.115], [7.744, 6.712, 9.888], [2.792, 8.955, 5.472], [1.428, 2.927, 12.169], [4.581, 8.981, 14.825], [2.287, 7.294, 11.185], [7.763, 6.104, 11.409], [9.962, 7.586, 12.12], [0.823, 3.657, 5.73], [5.633, 7.766, 14.688], [6.113, 1.112, 10.058], [4.628, 6.441, 14.889], [9.269, 1.918, 12.329], [0.482, 2.637, 15.989], [3.788, 9.513, 8.272], [1.086, 4.467, 8.181], [6.609, 2.054, 5.62], [2.963, 7.455, 6.302], [6.127, 6.849, 9.604], [4.731, 3.863, 5.995], [4.894, 10.468, 12.087], [4.821, 5.843, 9.742], [4.02, 1.155, 5.466], [2.4, 2.108, 11.221], [8.737, 8.0, 9.869], [6.267, 7.532, 13.175], [8.201, 5.135, 7.302], [9.337, 1.757, 5.872], [6.716, 5.608, 6.733], [9.877, 10.04, 10.864], [8.079, 3.522, 7.329], [2.84, 0.066, 7.504], [6.01, 0.874, 8.495], [5.27, 4.656, 10.792], [5.057, 2.26, 6.153], [9.622, 5.495, 6.531], [9.125, 0.277, 12.109], [6.157, 0.904, 11.644], [3.342, 8.028, 7.779], [1.396, 0.926, 5.425], [5.08, 5.308, 6.72], [3.498, 9.932, 11.431], [7.394, 6.372, 12.943], [7.493, 1.018, 7.816], [1.715, 6.367, 12.38], [3.962, 2.455, 11.313], [1.676, 6.366, 6.319], [3.495, 6.587, 10.344], [7.298, 0.937, 16.457], [10.111, 3.204, 9.966], [4.261, 6.503, 5.922], [3.607, 9.592, 9.871], [5.822, 3.758, 15.806], [0.707, 5.04, 6.669], [10.067, 8.4, 10.764], [0.707, 1.94, 7.697], [1.863, 3.451, 16.0], [5.08, 1.998, 7.766], [8.261, 1.123, 15.18], [9.231, 4.484, 21.944], [5.762, 10.137, 19.892], [7.724, -0.158, 17.619], [3.979, 1.897, 23.05], [7.479, 1.898, 23.052], [4.0, 4.505, 17.852], [5.728, 5.846, 23.425], [2.006, 8.722, 17.922], [2.195, 9.954, 19.796], [5.558, 6.978, 18.862], [8.151, 7.75, 19.103], [9.249, 8.849, 17.974], [0.475, 8.621, 21.668], [9.232, 3.042, 23.474], [3.979, 8.62, 21.665], [0.655, 6.256, 14.664], [5.792, 0.747, 16.022], [3.983, 5.898, 21.466], [5.625, 1.978, 19.073], [0.291, 7.833, 18.766], [7.473, 8.619, 21.667], [9.224, 9.733, 21.951], [7.477, 5.9, 21.466], [9.224, 0.598, 23.424], [2.213, 4.641, 19.787], [0.726, 6.061, 19.448], [5.727, 9.736, 21.954], [7.483, 3.37, 21.658], [2.228, 3.04, 23.468], [0.434, 0.902, 19.366], [3.924, 9.645, 17.874], [5.828, 3.566, 17.766], [9.323, 4.946, 19.747], [0.479, 5.901, 21.465], [5.732, 4.486, 21.943], [5.728, 0.601, 23.431], [0.476, 7.143, 23.054], [9.201, 10.1, 19.796], [3.977, 7.144, 23.054], [0.391, 2.326, 17.678], [9.223, 8.288, 23.479], [5.727, 4.605, 19.851], [9.199, 3.651, 18.099], [2.552, 7.168, 19.272], [7.256, 6.12, 19.38], [0.477, 1.897, 23.048], [2.227, 5.844, 23.421], [3.981, 3.368, 21.656], [2.227, 0.598, 23.421], [0.475, 0.649, 21.465], [9.322, 9.14, 15.868], [7.369, 0.844, 19.413], [7.474, 7.144, 23.055], [0.494, 4.926, 17.763], [2.38, 3.296, 17.969], [2.227, 9.732, 21.949], [3.928, 0.005, 16.119], [4.061, 5.9, 19.373], [1.905, 7.065, 16.707], [7.479, 4.743, 17.89], [2.227, 1.964, 19.503], [9.605, 3.552, 15.874], [3.985, 0.649, 21.467], [2.227, 8.287, 23.477], [3.976, 0.639, 19.311], [3.558, 1.679, 17.381], [7.474, 0.65, 21.468], [0.479, 3.37, 21.654], [5.724, 8.291, 23.483], [2.231, 4.484, 21.943], [9.228, 5.846, 23.423], [5.73, 3.044, 23.469], [8.56, 7.596, 15.411], [9.132, 2.156, 19.468], [6.858, 7.797, 15.71], [0.439, 6.119, 16.374], [6.815, 4.981, 13.615], [7.542, 2.265, 17.438], [8.246, 3.242, 13.968], [5.258, 4.801, 14.546], [10.304, 3.231, 11.684], [0.458, 10.136, 17.838], [2.531, 7.555, 14.558], [2.25, 9.468, 15.877], [2.337, 0.526, 11.638], [9.73, 0.078, 14.97], [0.457, 1.279, 15.189], [6.234, 2.455, 12.309], [8.664, 6.661, 13.935], [10.453, 6.165, 13.038], [9.716, 10.034, 13.379], [9.367, 6.829, 16.756]]}, "run_times": ["melt and quench of 2 cells with the learned potential PET-MAD, 64 runs (164 atoms): 2,095 to 5,584 s each on 4 vCPUs (AMD EPYC, Intel Xeon).", "r²SCAN relaxation in VASP, 128 runs (164 atoms): 663 to 18,390 s each on 16 vCPUs (AMD EPYC, Intel Xeon).", "HSE06 single point in VASP, 4 runs (164 atoms): 1,049 to 1,639 s each on 16 vCPUs (AMD EPYC, Intel Xeon)."]}